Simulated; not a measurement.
{"formula": "K4Ti3S14", "space_group": "C2/c", "property": "spin–orbit splittings at the band edges", "method": {"name": "r²SCAN with spin–orbit coupling", "program": "dft", "known_error": "In our tests on 11 semiconductors with no atom heavier than tellurium, r²SCAN's split-off energies were typically 5% under the measured ones (in Carrier and Wei, arXiv:cond-mat/0403409), while its gaps are usually too narrow, and its spin splittings have had only one test against measurement (Sakano et al., arXiv:1205.3005)."}, "notes": ["The bands, and so the gap, were made self-consistent with spin–orbit coupling, with no atom moved.", "The crystal has an inversion, which with time reversal keeps every level twofold, so no band's spins are split.", "The remaining notes are on the crystal's structure and ground state.", "The gap in r²SCAN is typically 20 to 30% too narrow, by our tests."], "structure": {"cell": {"a": 21.122, "b": 8, "c": 13.053, "beta": 112.45}, "sites": [["K", "8f", 0.0718, 0.2404, 0.1476], ["K", "8f", 0.2007, 0.3212, 0.6103], ["Ti", "4e", 0, 0.7363, 0.25], ["Ti", "8f", 0.1676, 0.2539, 0.9153], ["S", "8f", 0.0385, 0.3479, 0.6016], ["S", "8f", 0.0696, 0.0852, 0.9196], ["S", "8f", 0.0863, 0.4883, 0.8689], ["S", "8f", 0.0954, 0.1616, 0.706], ["S", "8f", 0.1474, 0.0503, 0.399], ["S", "8f", 0.1733, 0.481, 0.3343], ["S", "8f", 0.2208, 0.2903, 0.1031]], "relaxed_in": "r²SCAN", "starting_structure": "a calculated one from the Materials Project"}, "values": {"r²SCAN_gap_without_the_coupling_eV": 1.45, "r²SCAN_gap_with_the_coupling_eV": 1.45, "valence_top_at": "Γ", "conduction_bottom_at": "Γ", "valence_spin_splitting_meV": 0, "valence_spin_splitting_coefficient_α_eV_Å": 0, "conduction_spin_splitting_meV": 0, "conduction_spin_splitting_coefficient_α_eV_Å": 0}, "ground_state": {"method": "r²SCAN", "program": "dft", "energy_above_hull_meV_per_atom": 0, "magnetic_order": "none"}, "notes_on_the_results": {"notes": ["Without the coupling, neither edge is a threefold level that lies clear of the other bands, so no split-off energy is given."]}, "run_times": {"this_property": ["r²SCAN+SOC single point with band energies (42 atoms, 12 k-points, with a search for the band edges over many further k-points): 42 s on 16 vCPUs (AMD EPYC)."]}}